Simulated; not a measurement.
{"formula": "Sn4SiSe6", "space_group": "Cc", "property": "Mössbauer parameters", "of": {"nucleus": "119Sn"}, "method": {"name": "r²SCAN+rVV10", "program": "dft", "known_error": "In our tests its isomer shifts missed 27 measured ones by 0.12 mm/s on average, and its splittings were typically a quarter off, and too large for tin(II)."}, "notes": ["The parameters are for atoms at rest. Velocities are for the γ ray of 23.87 keV. The splitting has the sign of eQVzz, for the excited level's tabulated quadrupole moment Q of −132 mb (Stone, IAEA, INDC(NDS)-0833, 2021). A site's number counts its element's sites in the structure's order.", "The isomer shift is against CaSnO₃ or SnO₂, from the density at the nucleus by a straight line that is fitted to the measured shifts of 27 sites. How well it ranks similar crystals hasn't been tested.", "Spin–orbit coupling is left out, which can move the gradients at and beside Sn. In our tests it moved some heavy elements' by next to nothing, and Bi's in Bi₂Se₃ by over half.", "Where the asymmetry is near 1, the signs and Vzz's axis say little.", "The remaining notes are on the crystal's structure and ground state.", "The gap in r²SCAN+rVV10 is typically 20 to 30% too narrow, by our tests."], "caution": "The crystal's structure or ground state is in some doubt; see the notes after the results.", "values": {"sites": {"Sn1": {"isomer_shift_mm_per_s": 3.3, "quadrupole_splitting_mm_per_s": 1.44, "Vzz_1e21_V_per_m2": -15.4, "asymmetry": 0.89, "Vzz_axis": "at 23° to its shortest bond (to Se)"}, "Sn2": {"isomer_shift_mm_per_s": 3.63, "quadrupole_splitting_mm_per_s": 0.43, "Vzz_1e21_V_per_m2": -5.05, "asymmetry": 0.41, "Vzz_axis": "at 38° to its shortest bond (to Se)"}, "Sn3": {"isomer_shift_mm_per_s": 3.61, "quadrupole_splitting_mm_per_s": 0.47, "Vzz_1e21_V_per_m2": -5.47, "asymmetry": 0.5, "Vzz_axis": "at 26° to its shortest bond (to Se)"}, "Sn4": {"isomer_shift_mm_per_s": 3.54, "quadrupole_splitting_mm_per_s": 1.03, "Vzz_1e21_V_per_m2": -12.3, "asymmetry": 0.26, "Vzz_axis": "at 18° to its shortest bond (to Se)"}}, "mean_isomer_shift_mm_per_s": 3.52}, "structure": {"cell": {"a": 17.306, "b": 6.933, "c": 13.136, "beta": 122.57}, "sites": [["Sn", "4a", 0, 0.0895, 0], ["Sn", "4a", 0.0005, 0.3609, 0.2702], ["Sn", "4a", 0.1733, 0.1619, 0.7965], ["Sn", "4a", 0.3161, 0.2933, 0.2008], ["Si", "4a", 0.2511, 0.2337, 0.5811], ["Se", "4a", 0.0178, 0.2447, 0.8202], ["Se", "4a", 0.0963, 0.2483, 0.5146], ["Se", "4a", 0.1432, 0.2159, 0.2097], ["Se", "4a", 0.2828, 0.4908, 0.5081], ["Se", "4a", 0.3008, 0.0278, 0.0285], ["Se", "4a", 0.3394, 0.2318, 0.7869]], "relaxed_in": "r²SCAN+rVV10", "starting_structure": "a calculated one from the Alexandria database"}, "ground_state": {"method": "r²SCAN+rVV10", "program": "dft", "energy_above_hull_meV_per_atom": 105, "magnetic_order": "none"}, "notes_on_the_results": {"notes": ["By Löwdin's projections, Sn1's valence shell holds 1.81 s and 1.82 p electrons, of which the p orbital along the axis of Vzz holds 0.72 electrons, and the two across it 0.55 each on average; Sn3's valence shell holds 1.86 s and 1.76 p electrons, of which the p orbital along the axis of Vzz holds 0.62 electrons, and the two across it 0.57 each on average; Sn4's valence shell holds 1.86 s and 1.74 p electrons, of which the p orbital along the axis of Vzz holds 0.65 electrons, and the two across it 0.55 each on average. These counts move charge from anions to cations, so they compare only between sites with like neighbours, and to about 0.03 electron. In our tests an imbalance of under 0.2 electron followed the gradient poorly. In a few test crystals an s electron was worth about +3.6 mm/s of shift, and a p electron −0.4.", "The remaining notes are on the crystal's structure and ground state.", "The crystal's relaxation moved far from the starting structure."]}, "run_times": {"this_property": ["r²SCAN+rVV10 single point with electric field gradients (22 atoms, 72 k-points): 71 s on 16 vCPUs (Intel Xeon).", "r²SCAN+rVV10 single point (22 atoms, 72 k-points): 32 s on 16 vCPUs (AMD EPYC).", "Together these used 27 vCPU-minutes."]}}